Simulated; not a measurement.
{"formula": "CaMgB12", "space_group": "P4/mmm", "property": "relaxed structure and formation energy", "method": {"name": "r²SCAN", "program": "dft", "known_error": "On alloys and other crystals with few anions or none in our tests, it missed measured formation enthalpies by 0.05 eV per atom and volumes by 1.5% on average. Its competing phases and elements may have used any of our builds. Put on one zero, their energies agreed within 0.13 meV per atom in nine of ten, but about one magnetic run in fifty ended in another state."}, "notes": ["A learned potential took the relaxation's first steps, and DFT finished it. No distortion of lower symmetry was looked for, except any that an order of spins or orbitals brings, so the crystal may be unstable against one.", "The hull is built from a list of measured and predicted phases of these elements, in the same method. Most of those were relaxed by a learned potential and then loosely by DFT, which in a few left the potential's cell as it was.", "A label such as B1 counts that element's sites, in the structure's order.", "The formation energy is relative to fcc Ca, hcp Mg and α-rhombohedral B.", "Our list of phases has no other structure of this formula, so none was compared."], "caution": "Some of these results are doubtful; see the notes after them.", "structure": {"cell": {"a": 4.118, "c": 8.231}, "sites": [["Ca", "1a", 0, 0, 0], ["Mg", "1b", 0, 0, 0.5], ["B", "2h", 0.5, 0.5, 0.1016], ["B", "2h", 0.5, 0.5, 0.4001], ["B", "8t", 0.2015, 0.5, 0.2517]], "relaxed_in": "r²SCAN", "before_relaxation": {"source": "a calculated one from the Alexandria database", "space_group": "P4/mmm", "cell": {"a": 4.132, "c": 8.257}, "sites": [["Ca", "1a", 0, 0, 0], ["Mg", "1b", 0, 0, 0.5], ["B", "2h", 0.5, 0.5, 0.1015], ["B", "2h", 0.5, 0.5, 0.4001], ["B", "8t", 0.2015, 0.5, 0.2517]]}}, "values": {"formation_energy_eV_per_atom": -0.256, "energy_above_hull_meV_per_atom": 64, "cohesive_energy_eV_per_atom": 5.83, "band_gap_eV": 0.31, "gap_is_direct": true, "least_direct_gap_eV": 0.31, "density_g_per_cm3": 2.31, "volume_Å3_per_atom": 9.97, "magnetic_order": "none", "dimensions_of_bonding": 3, "is_polar": false, "nearest_neighbours_Å": {"B–B": 1.65, "Mg–B": 3.02, "Ca–B": 3.03}, "neighbours": {"Ca": "24 B (8 at 3.03 and 16 at 3.04 Å)", "Mg": "24 B (16 at 3.02 and 8 at 3.03 Å)", "B1": "5 B (1 at 1.67 and 4 at 1.74 Å) and 4 Ca at 3.03 Å", "B2": "5 B (1 at 1.65 and 4 at 1.73 Å) and 4 Mg at 3.03 Å", "B3": "5 B (1 at 1.66, 1 at 1.73 and 3 at 1.74 Å), 2 Mg at 3.02 Å and 2 Ca at 3.04 Å"}, "lowest_mixture_of_other_formulas": [{"formula": "CaB6", "space_group": "Pm-3m", "share_of_atoms": 0.5, "formation_energy_eV_per_atom": -0.477, "structure_is_from": "the Materials Project"}, {"formula": "MgB7", "space_group": "Imma", "share_of_atoms": 0.381, "formation_energy_eV_per_atom": -0.16, "structure_is_from": "the Materials Project"}, {"formula": "MgB4", "space_group": "Pnma", "share_of_atoms": 0.119, "formation_energy_eV_per_atom": -0.174, "structure_is_from": "the Materials Project"}], "energy_above_that_mixture_meV_per_atom": 64}, "notes_on_the_results": {"notes": ["With a gap as narrow as this crystal's, r²SCAN can put the wrong valley lowest, as it does in Ge.", "No moments survive from a start with parallel spins.", "The band gap is direct, at Γ. The valence bands are as high at X, to within 0.01 eV.", "In r²SCAN, a gap as narrow as this crystal's is often half the real one, or less."]}, "run_times": {"relaxation_and_ground_state": ["The learned potential PET-MAD, first guess at the structure, which DFT may not use (14 atoms): 13 s on 4 vCPUs (AMD EPYC).", "r²SCAN single point, 3 runs (14 atoms): from 5 s (72 k-points, light settings) to 10 s (64 k-points, spin-polarised) on 4 vCPUs (AMD EPYC), summing to 22 s.", "r²SCAN relaxation (14 atoms, 128 k-points, 7 steps): 14 s on 4 vCPUs (AMD EPYC).", "r²SCAN relaxation (14 atoms, 294 k-points, 2 steps): 8 s on 16 vCPUs (AMD EPYC).", "r²SCAN single point with band energies (14 atoms, 192 k-points, bands at 108 k-points): 5 s on 16 vCPUs (AMD EPYC).", "r²SCAN single point with band energies (14 atoms, 192 k-points, bands at 16 k-points): 8 s on 4 vCPUs (AMD EPYC).", "Together these used 7.3 vCPU-minutes."]}}